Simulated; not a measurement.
{"formula": "Na2Ce(CO3)(PO4)", "space_group": "P2_1/m", "property": "effective masses", "method": {"name": "r²SCAN+U without spin–orbit coupling or phonons, as the bare bands' conductivity masses, averaged over each edge's carriers at 300 K", "program": "The DFT code and BoltzTraP2 26.3.1"}, "notes": ["A carrier's mass is the harmonic mean over directions.", "The distance to the next band is the least at one k-point, among the states within 0.1 eV of the edge.", "A density-of-states mass is that of one band with both spins which would hold as many carriers.", "The moments are held in their order, which a real crystal may have lost at 300 K. Another order, even of nearly the same energy, can halve or double a heavy mass.", "Values are capped at 50 mₑ. A heavier mass is only rough, and the interpolation's noise can make it far too light.", "These masses can depend strongly on the U, and with the same U two codes differed by a quarter in one of our tests. Real carriers in such a crystal may hop as small polarons, which are left out.", "Coordinates of k are in the reciprocal axes of the conventional cell.", "The remaining notes are on the crystal's structure and ground state.", "In our tests on UO₂, CeO₂ and CeF₃, the gap in r²SCAN+U was about 1 to 3 eV too narrow (against the measured gaps in Chen and Kaltsoyannis, J. Phys. Chem. C 126, 11426, 2022; Lukens et al., Chemical Science, 2023; and Itoh et al., Journal of Luminescence, 2009).", "r²SCAN+U can choose the wrong magnetic order, or give one to a crystal that really has none."], "caution": "Some of these results are doubtful; see the notes after them.", "values": {"electron_mass_mₑ": "over 50", "electron_masses_by_direction_mₑ": {"along b": 23, "along a": "over 50", "along c": "over 50"}, "electron_density_of_states_mass_mₑ": 15, "effective_density_of_conduction_states_at_300_K_per_cm3": 1.5e+21, "conduction_bottom_at": "zone-boundary point k = (0.5, 0, 0.5)", "distance_to_the_next_conduction_band_of_its_spin_eV": 0.0, "distance_to_the_conduction_bottom_of_the_other_spin_eV": 0.72, "hole_mass_mₑ": "over 50", "hole_masses_by_direction_mₑ": {"along a": 21, "along b": "over 50", "along c": "over 50"}, "hole_density_of_states_mass_mₑ": 14, "effective_density_of_valence_states_at_300_K_per_cm3": 1.3e+21, "valence_top_at": "zone-boundary point k = (0, 0, 0.5)", "distance_to_the_next_valence_band_of_its_spin_eV": 0.0, "distance_to_the_valence_top_of_the_other_spin_eV": 1.91}, "structure": {"cell": {"a": 5.188, "b": 7.07, "c": 9.396, "beta": 89.35}, "sites": [["Na", "4f", 0.257, 0.0079, 0.1974], ["Ce", "2e", 0.2103, 0.25, 0.5979], ["C", "2e", 0.2337, 0.25, 0.904], ["P", "2e", 0.7175, 0.25, 0.4031], ["O", "2e", 0.0139, 0.25, 0.839], ["O", "2e", 0.2522, 0.25, 0.0368], ["O", "2e", 0.4349, 0.25, 0.3564], ["O", "2e", 0.4372, 0.25, 0.82], ["O", "2e", 0.7113, 0.25, 0.5694], ["O", "4f", 0.1315, 0.5742, 0.6458]], "relaxed_in": "r²SCAN+U (U = 1 eV on Ce)", "starting_structure": "a calculated one from the Materials Project"}, "ground_state": {"method": "r²SCAN+U", "program": "dft", "energy_above_hull_meV_per_atom": 56, "magnetic_order": "ferromagnetic", "kind_of_order_is_decided_in_this_method": false}, "notes_on_the_results": {"notes": ["Electrons, whose edge lies at the zone-boundary point k = (0.5, 0, 0.5): 23.1 mₑ along b, 120 along a and 26000 along c, with a harmonic mean of 58. Their density-of-states mass, that of one band with both spins which would hold as many carriers as all their valleys do, is 15.4 mₑ. At the edge's own wavevector, the next band of its spin lies 0.05 eV higher. Among the states within 0.1 eV of the edge, that vertical distance falls to zero. The other spin's edge lies about 0.72 eV higher.", "Holes, whose edge lies at the zone-boundary point k = (0, 0, 0.5): 21.2 mₑ along a, 84 along b and over 50000 along c, with a harmonic mean of 51. Their density-of-states mass, that of one band with both spins which would hold as many carriers as all their valleys do, is 13.7 mₑ. At the edge's own wavevector, the next band of its spin lies 0.04 eV lower. Among the states within 0.1 eV of the edge, that vertical distance falls to zero. The other spin's edge lies about 1.91 eV lower.", "HSE06 puts the conduction bottom at Γ, so the electrons' masses may differ from these.", "HSE06 puts the valence top at Γ, so the holes' masses may differ from these.", "The gap of these bands, 2.00 eV, is well under HSE06's, 4.55, so their edges may be other states than the real ones, or have other shapes.", "The conduction band may be cerium's 4f, which r²SCAN misplaces.", "The remaining notes are on the crystal's structure and ground state.", "The magnetic order is undecided, since the lowest states are too close to rank with confidence."], "on_the_method": {"known_error": "We have no test on magnets or on bands as narrow as its electrons' and holes', whose masses depend strongly on the functional and the U, and whose real carriers often hop as small polarons."}}, "run_times": {"this_property": ["r²SCAN+U single point with band energies, 5 runs (24 atoms, 126 k-points, spin-polarised): from 52 s (bands at 52 k-points) to 3.3 min (bands at 320 k-points) on 16 vCPUs (Intel Xeon), summing to 10 min.", "BoltzTraP2, band interpolation and Boltzmann transport (24 atoms, 8 bands, 52 irreducible k-points): 4 s on 4 vCPUs (Intel Xeon).", "Together these used 2.7 vCPU-hours."]}}